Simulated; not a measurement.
{"formula": "ZnInGaTe2Se2", "space_group": "P1", "property": "dielectric response", "method": {"name": "r²SCAN perturbation theory for the field, and r²SCAN+rVV10 finite displacements for the vibrations, at 0 K", "program": "dft", "known_error": "In our tests against measurements, in r²SCAN, electronic permittivities of main-group and closed-shell compounds were typically 4% too high (65 crystals), and static ones under 20 were 4% off (85, mostly measured at room temperature)."}, "notes": ["The indices and the reflectance, at normal incidence, hold well below the gap and above the vibrations, and the polarisability is by Clausius and Mossotti's relation. A single permittivity is a mean over directions, and the single index and the reflectance follow from the mean electronic permittivity. The principal indices are listed lowest first, and the birefringence is their spread.", "Tensors have x along a and y in the plane of a and b, and a Born tensor is that of the atom at its site's listed position, with a row for each direction of the field. An element's sites are numbered in the structure's order.", "The listed frequencies are harmonic, at Γ and transverse, with each degenerate set given once. Stability away from Γ wasn't calculated.", "The static permittivity is for a cell that keeps its shape, so it leaves out any part from a piezoelectric strain.", "The values leave out spin–orbit coupling.", "The remaining notes are on the crystal's structure and ground state.", "The gap in r²SCAN+rVV10 is typically 20 to 30% too narrow, by our tests.", "With spin–orbit coupling a gap in r²SCAN+rVV10 is usually too narrow, so it needn't be nearer the real one than the gap without."], "structure": {"cell": {"a": 5.882, "b": 5.954, "c": 7.055, "alpha": 113.91, "beta": 114.61, "gamma": 89.97}, "sites": [["Zn", "1a", 0, 0, 0], ["In", "1a", 0.5017, 0.4669, 0.0059], ["Ga", "1a", 0.7282, 0.2311, 0.5031], ["Te", "1a", 0.1091, 0.6143, 0.7198], ["Te", "1a", 0.9141, 0.8721, 0.2844], ["Se", "1a", 0.364, 0.3589, 0.2714], ["Se", "1a", 0.6174, 0.0844, 0.7354]], "relaxed_in": "r²SCAN+rVV10", "starting_structure": "a calculated one from the Open Quantum Materials Database"}, "values": {"static_permittivity": 10.9, "electronic_permittivity": 7.8, "ionic_permittivity": 3.1, "refractive_index": 2.79, "principal_refractive_indices": [2.757, 2.766, 2.857], "birefringence": 0.099, "reflectance_below_the_gap": 0.224, "electronic_polarisability_Å3_per_formula_unit": 33.3, "static_permittivity_tensor": [[10.6, 0, 0.1], [0, 10.8, -0.1], [0.1, -0.1, 11.3]], "electronic_permittivity_tensor": [[7.61, 0.02, -0.04], [0.02, 7.82, -0.24], [-0.04, -0.24, 7.98]], "born_charges_e": [{"site": "Zn", "mean": 2.1, "tensor": [[2.11, 0.35, 0.04], [-0.35, 2.17, -0.04], [-0.12, 0.02, 2.01]]}, {"site": "In", "mean": 2.81, "tensor": [[2.82, -0.52, 0], [0.51, 2.86, -0.05], [0.14, 0.05, 2.76]]}, {"site": "Ga", "mean": 2.59, "tensor": [[2.43, 0.23, -0.01], [-0.24, 2.42, 0.01], [0.04, -0.01, 2.92]]}, {"site": "Te1", "mean": -1.58, "tensor": [[-1.65, 0.35, -0.29], [0.41, -1.48, -0.52], [-0.43, -0.6, -1.6]]}, {"site": "Te2", "mean": -1.61, "tensor": [[-1.49, -0.39, 0.27], [-0.38, -1.7, -0.31], [0.4, -0.38, -1.64]]}, {"site": "Se1", "mean": -2.15, "tensor": [[-2.03, -0.39, -0.57], [-0.38, -2.21, 0.54], [-0.51, 0.54, -2.21]]}, {"site": "Se2", "mean": -2.16, "tensor": [[-2.18, 0.36, 0.56], [0.43, -2.06, 0.36], [0.47, 0.39, -2.23]]}], "infrared_active_frequencies_cm-1": [63, 64, 71, 81, 82, 106, 119, 151, 162, 172, 178, 182, 191, 195, 201, 214, 227, 232], "permittivity_that_each_adds": [0.15, 0.19, 0.08, 0.01, 0.01, 0.18, 0.0, 0.07, 0.0, 0.16, 0.43, 0.1, 0.33, 0.55, 0.21, 0.12, 0.23, 0.27], "other_optical_frequencies_cm-1": [], "highest_polar_longitudinal_frequency_cm-1": 248}, "ground_state": {"method": "r²SCAN+rVV10", "program": "dft", "energy_above_hull_meV_per_atom": 28, "magnetic_order": "none"}, "notes_on_the_results": {"notes": ["Of the 3.10 that the ions add to the mean permittivity, 0.55 comes from the vibration at 195 cm⁻¹ (kinetic energy 57% Se and 24% In), 0.43 from that at 178 cm⁻¹ (47% Te, 35% In and 13% Zn) and 0.33 from that at 191 cm⁻¹ (47% Ga, 23% Te and 19% Se). The lowest vibration that adds 0.1 or more is at 63 cm⁻¹ (46% Te, 20% In and 19% Se), and adds 0.15. The polar vibrations' mean frequency, weighted by what each adds and taken over inverse squares, is 129 cm⁻¹.", "The lowest optical vibration's kinetic energy is 46% Te, 20% In and 19% Se, and the highest one's 59% Ga and 38% Se."]}, "run_times": {"this_property": ["r²SCAN+rVV10 finite-difference Γ-point phonons with their ground state (7 atoms, 96 k-points): 3.7 min on 16 vCPUs (Intel Xeon).", "r²SCAN DFPT permittivity and Born charges with their ground state (7 atoms, 96 k-points, 294-point k-mesh for the density and further k-points of its own for the field's response): 3.3 min on 16 vCPUs (Intel Xeon).", "Together these used 1.9 vCPU-hours."]}}